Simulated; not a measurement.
{"formula": "EuO", "space_group": "Fm-3m", "property": "the elastic constants, and the bulk, shear and Young's moduli", "method": {"name": "small strains, starting from the crystal as relaxed in RPBE", "program": "our DFT code", "run_in": "RPBE", "as_run": ["Our DFT code strained the relaxed crystal, in RPBE."], "in_general": "The cell is strained slightly along each independent direction, its atoms are relaxed, and the elastic constants are read from the stresses, in the ground state's own method and magnetic order. The moduli are Hill's means for a dense polycrystal at 0 K. They say how a perfect crystal gives at first, and nothing of when it yields or breaks. Our DFT code, VASP or ABINIT gives the forces and stresses, and our own scripts fit the constants to them. Outside our DFT code they also relax the atoms, and they correct VASP's stress for its cutoff.", "caveats": ["The ground state's runs didn't search the filling of the open d or f shell, so a state of lower energy, perhaps with a gap, may have been missed."]}, "notes": ["Our DFT code strained the relaxed crystal, in RPBE."], "values": {"bulk_modulus_in_GPa": 86, "shear_modulus_in_GPa": 57, "Young's_modulus_in_GPa": 140}, "structure": {"cell": {"a": 5.134}, "sites": [["Eu", "4a", 0, 0, 0], ["O", "4b", 0.5, 0.5, 0.5]], "relaxed_in": "RPBE", "starting_structure": "a measured one from the Crystallography Open Database"}, "notes_on_the_results": {"notes": ["Elastic constants in GPa (atoms relaxed under strains of about 2%): C₁₁ = 168, C₁₂ = 44.7, C₄₄ = 53.9.", "A polycrystal, by Hill's mean: bulk modulus 85.8 GPa, shear modulus 56.9 GPa, Young's modulus 140 GPa, Poisson's ratio 0.23."]}, "run_times": {"this_calculation": ["Our DFT code, RPBE relaxation in a fixed cell for the elastic constants, 2 runs (2 atoms, 23×23×23 k-mesh, spin-polarised, 1 step): 14 to 20 s each on 16 vCPUs (Intel Xeon).", "Our DFT code, RPBE relaxation in a fixed cell for the elastic constants (2 atoms, 23×23×23 k-mesh, spin-polarised, 1 step): 38 s on 4 vCPUs (Intel Xeon).", "Together these used 12 vCPU-minutes."]}}